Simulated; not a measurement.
{"formula": "Zr6Pt2C", "space_group": "P2_1/c", "property": "relaxed structure and formation energy", "method": {"name": "r²SCAN", "program": "dft", "known_error": "On alloys and other crystals with few anions or none in our tests, it missed measured formation enthalpies by 0.05 eV per atom and volumes by 1.5% on average. Its competing phases and elements may have used any of our builds. Put on one zero, their energies agreed within 0.13 meV per atom in nine of ten, but about one magnetic run in fifty ended in another state."}, "notes": ["The values with spin–orbit coupling rest on a further run, with no atom moved. All the others leave it out.", "The hull is built from a list of measured and predicted phases of these elements, in the same method. Most of those were relaxed by a learned potential and then loosely by DFT, which in a few left the potential's cell as it was.", "In our tests the cohesive energies of 22 transition metals missed by 0.4 eV per atom on average, and a compound carries its elements' errors in proportion.", "The states at the Fermi level are averaged over about 0.1 eV.", "A label such as Zr1 counts that element's sites, in the structure's order.", "The formation energy is relative to ω-Zr (lower in r²SCAN than its usual form), fcc Pt and graphite.", "Our list of phases has no other structure of this formula, so none was compared."], "values": {"formation_energy_eV_per_atom": -0.746, "energy_above_hull_meV_per_atom": 60, "cohesive_energy_eV_per_atom": 6.65, "band_gap_eV": 0.0, "states_at_fermi_level_per_eV_per_atom": 0.62, "unenhanced_sommerfeld_coefficient_mJ_per_K2_per_mol_of_atoms": 1.47, "density_g_per_cm3": 8.75, "volume_Å3_per_atom": 20.01, "magnetic_order": "none", "formation_energy_with_spin_orbit_eV_per_atom": -0.75, "band_gap_with_spin_orbit_eV": 0.0, "states_at_fermi_level_with_spin_orbit_per_eV_per_atom": 0.61, "dimensions_of_bonding": 3, "is_polar": false, "nearest_neighbours_Å": {"Zr–C": 2.29, "Zr–Pt": 2.68}, "neighbours": {"Zr1": "1 C at 2.31 Å, 2 Pt at 2.69 and 2.76 Å and 10 Zr at 3.24 to 3.60 Å [1 more Pt at 3.52 Å]", "Zr2": "1 C at 2.32 Å, 3 Pt (1 at 2.75, 1 at 2.77 and 1 at 3.28 Å) and 10 Zr at 3.23 to 3.59 Å", "Zr3": "1 C at 2.29 Å, 3 Pt (1 at 2.68, 1 at 2.75 and 1 at 3.14 Å) and 10 Zr at 3.23 to 3.59 Å", "Pt": "8 Zr (6 at 2.68 to 2.77 and 2 at 3.14 to 3.28 Å)", "C": "6 Zr (2 at 2.29, 2 at 2.31 and 2 at 2.32 Å) [CZr₆ octahedron]"}, "lowest_mixture_of_other_formulas": [{"formula": "Zr3PtC", "space_group": "Cmcm", "share_of_atoms": 0.556, "formation_energy_eV_per_atom": -0.947, "structure_is_from": "Alexandria"}, {"formula": "Zr3Pt", "space_group": "I-42m", "share_of_atoms": 0.444, "formation_energy_eV_per_atom": -0.63, "structure_is_from": "our own calculations"}], "energy_above_that_mixture_meV_per_atom": 60}, "structure": {"cell": {"a": 6.044, "b": 6.515, "c": 10.79, "beta": 122.03}, "sites": [["Zr", "4e", 0.1185, 0.0168, 0.2414], ["Zr", "4e", 0.2364, 0.6969, 0.0529], ["Zr", "4e", 0.3603, 0.1882, 0.0555], ["Pt", "4e", 0.3089, 0.0927, 0.7561], ["C", "2a", 0, 0, 0]], "relaxed_in": "r²SCAN", "before_relaxation": {"source": "a guess, made by putting other elements into a known structure and scaling its cell", "space_group": "P2_1/c", "cell": {"a": 5.907, "b": 6.593, "c": 10.864, "beta": 121.06}, "sites": [["Zr", "4e", 0.0821, 0.0442, 0.2381], ["Zr", "4e", 0.2253, 0.6859, 0.0655], ["Zr", "4e", 0.3934, 0.1786, 0.064], ["Pt", "4e", 0.337, 0.1142, 0.7564], ["C", "2a", 0, 0, 0]]}}, "notes_on_the_results": {"notes": ["DFT reaches this structure both by itself and after a learned potential has taken the relaxation's first steps. No distortion of lower symmetry was looked for, except any that an order of spins or orbitals brings, so the crystal may be unstable against one.", "No lower state came from starting with parallel or opposed spins."]}, "run_times": {"relaxation_and_ground_state": ["The learned potential PET-MAD, first guess at the structure, which DFT may not use (18 atoms): 23 s on 4 vCPUs (Intel Xeon).", "r²SCAN single point, 2 runs (18 atoms, 24 k-points, spin-polarised): 83 to 92 s each on 4 vCPUs (Intel Xeon).", "r²SCAN single point, 11 runs (18 atoms): from 7 s (96 k-points, light settings) to 25 s (240 k-points) on 16 vCPUs, summing to 3.2 min.", "r²SCAN relaxation, 2 runs (18 atoms): 17 s (96 k-points, 6 steps) and 24 s (54 k-points, 7 steps) on 16 vCPUs.", "r²SCAN single point with band energies (18 atoms, 126 k-points, bands at 200 k-points): 18 s on 16 vCPUs (AMD EPYC).", "r²SCAN single point with density of states (18 atoms, 60 k-points, 480-point k-mesh for the density of states): 16 s on 16 vCPUs (AMD EPYC).", "r²SCAN+SOC single point with density of states (18 atoms, 60 k-points, 480-point k-mesh for the density of states): 80 s on 16 vCPUs (AMD EPYC).", "Together these used 1.8 vCPU-hours."]}}